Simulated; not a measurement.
{"formula": "Ga2Se3", "space_group": "Imm2", "property": "lattice thermal conductivity", "of": {"temperature_K": 300}, "method": {"name": "the phonons' Boltzmann equation with three-phonon, four-phonon and isotope scattering, and wave-like tunnelling between branches, on forces from r²SCAN+rVV10", "program": "The DFT code, phono3py 4.13 and FourPhonon 1.3, with our own scripts for the force constants", "known_error": "In our test of r²SCAN near 300 K on 44 crystals that are bonded in three dimensions, it lay typically 13% above single crystals' measured values and 50% above polycrystals', and one in ten was off by a factor of 2."}, "notes": ["The conductivity is a mean over directions, for the perfect lattice as it is at 0 K, whether or not that survives to this temperature.", "The force constants were fitted to the forces in 218 randomly displaced supercells, with Born charges found by perturbation theory with r²SCAN.", "The strongest bonds set the cubic forces' share, which says little of a loosely held atom.", "The carriers' medians are weighted by the heat that each mode carries, and that of the free path needn't be the product of the other two. These medians follow whichever modes still carry the heat, so more scattering can raise them.", "The carriers' speed along a direction is only its part that way, and the figures that name no direction are of the mean.", "Branches are counted from the lowest at each wavevector.", "The phonons' mesh has 2,210 wavevectors, and a listed mode's share of the heat is that of all its equivalent wavevectors together. The modes nearest Γ also stand for the longer waves that the mesh misses, so their shares, and those of the lowest frequencies, depend on the mesh.", "Tunnelling between branches is in the conductivity, and is left out of the shares of the heat and of the medians.", "The grains' walls are taken to scatter every phonon. The values by axis within one grain have the bulk crystal's tunnelling.", "An element's sites are numbered in the order in which the structure lists them.", "Wavevectors q are in the reciprocal axes of the conventional cell. After ≡ comes the shortest equivalent one."], "caution": "The crystal's structure or ground state is in some doubt; see the notes after the results.", "values": {"conductivity_W_per_m_K": 7.2, "conductivity_by_axis_W_per_m_K": {"a": 12, "b": 5.5, "c": 4.7}, "isotopically_pure_conductivity_W_per_m_K": 7.4, "conductivity_in_100_nm_grains_W_per_m_K": 4.6, "conductivity_by_axis_within_one_100_nm_grain_W_per_m_K": {"a": 7.8, "b": 3.2, "c": 2.8}, "frequency_below_which_heat_is_carried_in_100_nm_grains_cm-1": {"50%": 59, "90%": 103}, "percent_of_heat_by_the_lowest_three_branches_in_100_nm_grains": 66, "lattice_thermal_diffusivity_mm2_per_s": 4.6, "isochoric_heat_capacity_MJ_per_m3_K": 1.58, "heat_carriers": {"median_free_path_nm": 44, "median_speed_km_per_s": 1.9, "median_lifetime_ps": 23, "percent_of_heat_capacity_that_carries_half_the_heat": 2.7}, "heat_carriers_along_the_best_direction": {"median_speed_km_per_s": 1.6, "median_lifetime_ps": 18, "percent_of_heat_capacity_that_carries_half_the_heat": 2.9}, "heat_carriers_along_the_worst_direction": {"median_speed_km_per_s": 1.3, "median_lifetime_ps": 32, "percent_of_heat_capacity_that_carries_half_the_heat": 0.74}, "frequency_below_which_heat_is_carried_cm-1": {"50%": 47, "90%": 94}, "percent_of_heat_by_frequency_cm-1": {"0 to 20": 11, "20 to 40": 30, "40 to 60": 25, "60 to 80": 17, "80 to 100": 10, "100 to 120": 3, "over 120": 4}, "percent_of_heat_by_branch": {"1": 31, "2": 24, "3": 21, "4": 8, "5": 6, "6": 5, "7 to 15": 5}, "modes_that_carry_the_most_heat": [{"branch": 3, "at": "q = (1/17, 1/5, 0)", "equivalent_wavevectors": 4, "frequency_cm-1": 26, "speed_km_per_s": 3.3, "lifetime_ps": 93, "percent_of_heat": 1.5}, {"branch": 3, "at": "q = (1/17, 1/5, 1/13)", "equivalent_wavevectors": 8, "frequency_cm-1": 32, "speed_km_per_s": 3.3, "lifetime_ps": 52, "percent_of_heat": 1.4}, {"branch": 3, "at": "q = (0, 1/5, 0)", "equivalent_wavevectors": 2, "frequency_cm-1": 22, "speed_km_per_s": 3.7, "lifetime_ps": 99, "percent_of_heat": 1.3}, {"branch": 3, "at": "q = (0, 0, 1/13)", "equivalent_wavevectors": 2, "frequency_cm-1": 15, "speed_km_per_s": 3.1, "lifetime_ps": 190, "percent_of_heat": 1.3}, {"branch": 1, "at": "q = (1/17, 1/5, 1/13)", "equivalent_wavevectors": 8, "frequency_cm-1": 16, "speed_km_per_s": 2.1, "lifetime_ps": 110, "percent_of_heat": 1.2}, {"branch": 3, "at": "q = (0, 1/5, 1/13)", "equivalent_wavevectors": 4, "frequency_cm-1": 29, "speed_km_per_s": 3.8, "lifetime_ps": 54, "percent_of_heat": 1.1}, {"branch": 3, "at": "q = (1/17, 0, 0)", "equivalent_wavevectors": 2, "frequency_cm-1": 22, "speed_km_per_s": 4.2, "lifetime_ps": 68, "percent_of_heat": 1.0}, {"branch": 1, "at": "q = (1/17, 0, 1/13)", "equivalent_wavevectors": 4, "frequency_cm-1": 13, "speed_km_per_s": 2.0, "lifetime_ps": 160, "percent_of_heat": 0.9}], "heat_capacity_weighted_anharmonic_linewidth_percent_of_frequency": 1.0, "cubic_forces_at_classical_thermal_displacements_percent_of_harmonic": 18, "four_phonon_percent_of_heat_carrying_phonons_scattering": 14, "tunnelling_percent_of_conductivity": 1}, "measured": ["Measured on Ga2Se3 (defect zinc blende, F-43m): thermal conductivity 0.51 W/(m K) (lattice part).", "Measured on Ga2Se3 (phase not stated): thermal conductivity 0.005 W/(cm K) (298 K, lattice part).", "Measured on Ga2Se3 (sphalerite, F-43m): thermal conductivity 0.51 W/(m K) (300 K, lattice part).", "Measured on Ga2Se3 (α, F-43m): thermal conductivity 0.51 W/(m K) (300 K).", "Measured on Ga2Se3 (phase not stated): thermal conductivity 0.5 W/(m K) (298 K)."], "structure": {"cell": {"a": 3.834, "b": 11.57, "c": 5.556}, "sites": [["Ga", "4d", 0, 0.1599, 0], ["Se", "2a", 0, 0, 0.2563], ["Se", "4d", 0, 0.3412, 0.2237]], "relaxed_in": "r²SCAN+rVV10", "starting_structure": "a calculated one from the Materials Project"}, "ground_state": {"method": "r²SCAN+rVV10", "program": "dft", "energy_above_hull_meV_per_atom": 7, "magnetic_order": "none"}, "notes_on_the_results": {"notes": ["The conductivity would be 22% higher without four-phonon scattering, and 3% lower in the relaxation-time approximation.", "Our own correction for the longest sound waves, which phono3py's mesh samples poorly, gives 7% of the conductivity.", "By the fitted force constants, the lowest optical mode at Γ is 52 cm⁻¹, moving the atoms mostly along a, with 89% of its kinetic energy on Se (79% on Se1 and 10% on Se2) and 11% on Ga; and the lowest mode of the waves that double the cell, at the zone-boundary point q = (0, 0, 1) ≡ (0, 1, 0), is 32 cm⁻¹, moving the atoms mostly along a, with 53% of its kinetic energy on Se (53% on Se2) and 47% on Ga. Under 40 cm⁻¹ the fit can be off by tens of cm⁻¹, and can hide a weak instability.", "A separate calculation of its harmonic spectrum, by frozen waves, found no imaginary mode at its own wavevectors.", "The remaining notes are on the crystal's structure and ground state.", "The crystal lies 7 meV per atom above another structure of this formula, a measured one (COD 2020137) in space group Cc.", "At its size, the gap in r²SCAN+rVV10 is typically 20 to 40% too narrow, by our tests, and can be under half the real one."]}, "run_times": {"this_property": ["Drawing of randomly displaced supercells: 1 s on 4 vCPUs (Intel Xeon).", "r²SCAN+rVV10 single point, 82 runs: from 9 s (20 atoms, 20 k-points) to 35 s (30 atoms, 3×3×3 k-mesh) on 16 vCPUs (AMD EPYC), summing to 20 min.", "r²SCAN+rVV10 single point, 140 runs: from 19 s (20 atoms, 12 k-points) to 53 s (30 atoms, 2×2×2 k-mesh) on 4 vCPUs (AMD EPYC), summing to 78 min.", "r²SCAN DFPT permittivity and Born charges with their ground state (5 atoms, 200 k-points, 1,372-point k-mesh for the density and further k-points of its own for the field's response): 61 s on 16 vCPUs (AMD EPYC).", "phono3py and FourPhonon, phonon Boltzmann transport with three-phonon scattering and randomly sampled four-phonon processes, after a fit of force constants to given forces (5 atoms, 2,210 three-phonon q-points): 3.7 min on 16 vCPUs (Intel Xeon).", "Together these used 12 vCPU-hours."]}}